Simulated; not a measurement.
{"material": "rutile TiO₂ with 1 Sr for Ti and 2 F for O in 16 formula units, in the lowest arrangement found, stress-free", "wanted": "its energy against competing phases", "series": ["rutile TiO₂ with 1 Sr for Ti in 16 formula units, made neutral, in the lowest arrangement found, stress-free: what makes it neutral changes", "rutile TiO₂ with 1 M for Ti and 2 F for O in 16 formula units, in the lowest arrangement found, stress-free: M changes", "rutile TiO₂ with n times 1 Sr for Ti and 2 F for O, in the lowest arrangement found, stress-free: the share changes"], "method": "Plane-wave PAW DFT in VASP 6.6.1 (a patched build, r10), at 0 K and without spin, in a neutral periodic cell, Ti₁₅SrO₃₀F₂. It has a cutoff of 600 eV, mostly the GW potentials, a correction for Pulay stress, and 8 k-points, moved a quarter of a step off Γ. The learned potential PET-MAD relaxed all 88 distinct arrangements of the added and missing atoms. It then searched for distortions from 222 shaken starts, and PBEsol relaxed its lowest 6 minima and went on from the lowest. The arrangements had two searches, of which the second and longer favoured symmetric ones, and replaced the first only if PBEsol put it 3 meV per formula unit lower. Each functional relaxed the atoms and the lattice itself, and went on downhill wherever a vibration at Γ was unstable, alone or with a strain, whose stiffness was taken from the learned potential. So only distortions with this cell's period were tried. Each other phase has its own search and relaxations, in a cell and on a k-mesh of its own. The α-PbO₂-type cell had no test of its vibrations in DFT. HSE06's energies are for the r²SCAN+rVV10 structures, as PBEsol's on a fine k-mesh plus the hybrid's change from it on a coarse one.", "definitions": "A formula unit is that of the undoped host, TiO₂, with its share of any added or missing atoms. Energies have no zero-point or thermal part, and no surfaces. A cell's framework is the bonds of the cations on Ti's sites, up to 1.3 times each one's mean length. The cell counts as its phase while it keeps most of the ideal framework's bonds, gains few others, and keeps roughly its shape, so it may be tilted, distorted, or rebuilt around a dopant. Coordinations are Hoppe's effective ones.", "known_errors": ["Against measurements, where the first method is judged by marks that were set beforehand.", "The enthalpy from undoped rutile to anatase, brookite and α-PbO₂-type TiO₂, in r²SCAN+rVV10, PBEsol, the LDA and HSE06: 3 changes are off by 169%, 287%, 240% and 305% of their mean size (mark 50%); the sign is right in 0, 0, 0 and 0 of 3 (mark 100%). That misses.", "Every method here puts undoped anatase, brookite and α-PbO₂-type TiO₂ below rutile, though all three are measured to lie above it.", "In four cases, finer k-meshes moved these energies by up to 1.5 meV per formula unit (6% of that difference), and HSE06's by up to 4 meV (1% of that one).", "A doped cell is one arrangement, and not an average over them. So the arrangement, and the cell's shape, can decide the sign of a change, and of a trend with the share.", "The learned potential slightly favours polar forms. Of the first 135 cells that were searched again from another seed, two ended lower, by 1 and 4 meV per formula unit. "], "the anatase phase's energy over the rutile one's, in meV per formula unit": {"r²SCAN+rVV10": -60.6, "PBEsol": -116.7, "LDA": -86.4, "HSE06": -160.0, "methods_agree_on_the_sign": "yes"}, "the α-PbO₂-type phase's energy over the rutile one's, in meV per formula unit": {"r²SCAN+rVV10": -47.9, "PBEsol": -37.5, "LDA": -49.6, "HSE06": -25.2, "methods_agree_on_the_sign": "yes"}, "changes": {"from": "rutile TiO₂, stress-free", "the anatase phase's energy over the rutile one's, in meV per formula unit": {"r²SCAN+rVV10": -56.3, "PBEsol": -53.9, "LDA": -51.8, "HSE06": -68.7, "methods_agree_on_the_sign": "yes"}, "the α-PbO₂-type phase's energy over the rutile one's, in meV per formula unit": {"r²SCAN+rVV10": -21.3, "PBEsol": -15.1, "LDA": -21.1, "HSE06": -19.0, "methods_agree_on_the_sign": "yes"}}, "each_phase_in_r²SCAN+rVV10": {"rutile": {"space_group": "P1", "a_b_c_A": [4.636, 4.628, 3.009], "volume_per_formula_unit_A3": 32.27, "mean_bond_A_and_coordination": {"Ti": [1.946, 5.6], "Sr": [2.293, 5.9]}, "framework's_bonds": {"ideal": 96, "lost": 0, "new": 0}, "largest_shift_from_an_ideal_site_A": 0.5, "HSE06_gap_eV": 3.5}, "anatase": {"space_group": "P-4m2", "a_b_c_A": [3.778, 3.778, 10.016], "volume_per_formula_unit_A3": 35.74, "mean_bond_A_and_coordination": {"Ti": [1.936, 5.8], "Sr": [2.406, 6.0]}, "framework's_bonds": {"ideal": 96, "lost": 2, "new": 0}, "largest_shift_from_an_ideal_site_A": 0.82, "HSE06_gap_eV": 3.7}, "α-PbO₂-type": {"space_group": "C2", "a_b_c_A": [4.583, 5.539, 4.969], "volume_per_formula_unit_A3": 31.53, "mean_bond_A_and_coordination": {"Ti": [1.937, 5.4], "Sr": [2.308, 6.0]}, "framework's_bonds": {"ideal": 96, "lost": 0, "new": 2}, "largest_shift_from_an_ideal_site_A": 0.45, "HSE06_gap_eV": 4.27}}, "notes_on_the_results": {"doubts": ["The α-PbO₂-type cell is partly rebuilt, since its framework has 2 bonds that the ideal phase lacks."]}, "run_times": ["a search with the learned potential PET-MAD, 3 runs (48 atoms): 396 to 432 s each on 16 vCPUs (AMD EPYC).", "a search with the learned potential PET-MAD, 3 runs (48 atoms): 416 to 732 s each on 32 vCPUs (AMD EPYC).", "PBEsol relaxation in VASP, 23 runs (48 atoms): 145 to 1,350 s each on 32 vCPUs (AMD EPYC, Intel Xeon).", "PBEsol forces on displaced atoms in VASP, 26 runs (48 atoms): 1,409 to 2,876 s each on 32 vCPUs (AMD EPYC, Intel Xeon).", "r²SCAN+rVV10 relaxation in VASP, 5 runs (48 atoms): 458 to 1,951 s each on 32 vCPUs (AMD EPYC, Intel Xeon).", "PBEsol permittivity and Born charges by perturbation theory in VASP, 3 runs (48 atoms): 1,893 to 3,783 s each on 32 vCPUs (AMD EPYC).", "r²SCAN+rVV10 forces on displaced atoms in VASP, 20 runs (48 atoms): 947 to 1,786 s each on 32 vCPUs (AMD EPYC, Intel Xeon).", "r²SCAN+rVV10 relaxation under constant forces in VASP, 7 runs (48 atoms): 1,862 to 3,211 s each on 32 vCPUs (AMD EPYC, Intel Xeon).", "a relaxation under constant forces in VASP, with no result as it passed its time limit: 7,204 s on 32 vCPUs (Intel Xeon).", "r²SCAN+rVV10 levels on a fine mesh in VASP (48 atoms): 1,591 s on 32 vCPUs (Intel Xeon).", "PBEsol relaxation under constant forces in VASP, 5 runs (48 atoms): 379 to 1,336 s each on 32 vCPUs (AMD EPYC, Intel Xeon).", "PBEsol levels on a fine mesh in VASP, 4 runs (48 atoms): 498 to 1,069 s each on 32 vCPUs (AMD EPYC, Intel Xeon).", "LDA relaxation in VASP, 3 runs (48 atoms): 177 to 811 s each on 32 vCPUs (AMD EPYC, Intel Xeon).", "LDA forces on displaced atoms in VASP, 8 runs (48 atoms): 501 to 2,624 s each on 32 vCPUs (AMD EPYC).", "LDA permittivity and Born charges by perturbation theory in VASP (48 atoms): 3,528 s on 32 vCPUs (AMD EPYC).", "LDA relaxation under constant forces in VASP, 4 runs (48 atoms): 486 to 1,278 s each on 32 vCPUs (AMD EPYC, Intel Xeon).", "LDA levels on a fine mesh in VASP (48 atoms): 1,175 s on 32 vCPUs (AMD EPYC).", "HSE06 single point in VASP, 3 runs (48 atoms): 1,718 to 1,894 s each on 32 vCPUs (AMD EPYC, Intel Xeon).", "dielectric-dependent hybrid single point in VASP (48 atoms): 1,877 s on 32 vCPUs (AMD EPYC)."]}